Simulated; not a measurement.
{"formula": "In2Cr2TiS6", "space_group": "C2/m", "property": "magnetocrystalline anisotropy and orbital moments", "method": {"name": "r²SCAN with spin–orbit coupling, in the projected form, by second variation", "program": "dft", "known_error": "On insulators with first-row d³ or high-spin d⁵ ions in our tests, it missed the measured anisotropy by up to 0.35 meV per magnetic atom. On eight of those in the DFT code, second variation missed by up to 0.13 meV, which was half of that crystal's measured value, and gave the wrong sign for one with a tiny anisotropy. r²SCAN has no unique form for spins that can tilt. On 60 random magnets with small cells, in the DFT code but with older PAW data and coarser k-meshes, the spin–orbit part in its multicollinear form, which we trust less, differed from the projected form's by a median of 21%, and had the other sign for 6. In the projected form, second variation came within 10% of self-consistent runs for 56 of the 58 of those that had both."}, "notes": ["These values belong to the calculated collinear order, which may well not be the real one, and another order would have others.", "The anisotropy is for 0 K, and includes the dipolar energy. We haven't tested the orbital moments against measurements.", "An element's sites are numbered as they come in the structure.", "The remaining notes are on the crystal's structure and ground state.", "r²SCAN can choose the wrong magnetic order, or give one to a crystal that really has none."], "caution": "The crystal's structure or ground state is in some doubt; see the notes after the results.", "structure": {"cell": {"a": 6.035, "b": 10.507, "c": 7.619, "beta": 105.29}, "sites": [["In", "4g", 0, 0.1633, 0], ["Cr", "4h", 0, 0.3316, 0.5], ["Ti", "2c", 0, 0, 0.5], ["S", "4i", 0.2766, 0, 0.3168], ["S", "8j", 0.2289, 0.1674, 0.6846]], "relaxed_in": "r²SCAN", "starting_structure": "a calculated one from the Alexandria database"}, "values": {"anisotropy_constant_MJ_per_m3": 0.033, "anisotropy_energy_meV_per_magnetic_atom": 0.024, "easy_axis": "[0.97 1 −0.71]", "hard_axis": "[−0.13 0.53 1]", "direction_is_clear_of_the_known_error": false, "orbital_moments_μB": {"spins along [0.97 1 −0.71]": {"Cr": -0.017}, "spins along [1 −0.18 0.46]": {"Cr": -0.016}}}, "ground_state": {"method": "r²SCAN", "program": "dft", "energy_above_hull_meV_per_atom": 58, "magnetic_order": "antiferromagnetic", "kind_of_order_is_decided_in_this_method": false}, "notes_on_the_results": {"notes": ["In the calculated order, spins are opposed in half of the Cr–Cr pairs at 3.47 Å and in none at 3.54 Å. The real crystal's pattern can be another.", "Spin–orbit coupling is added to the collinear state by second variation. In r²SCAN the spin moments within atomic spheres are Cr ±2.70; S1 ±0.03; S2 ±0.04 and 0.00 μB. Without spin–orbit coupling, and on a rough k-mesh, the gap is about 0.5 eV.", "The easiest direction comes out as [0.97 1 −0.71]. Spins along [1 −0.18 0.46] cost 0.0237 meV per magnetic atom more, and along [−0.13 0.53 1], the hardest, 0.0283. The barrier between the first two is K = 0.0327 MJ/m³, to within about 0.0004 from the k-points and their smearing. K is less than semilocal functionals usually miss by in an insulator, so which direction is easier isn't settled. The order has less symmetry than the crystal, and this is for the domain whose spins are reversed by the shortest step along [1 −1 0] and kept by that along [110].", "In meV per magnetic atom, the energy along [1 −0.18 0.46] less that along [0.97 1 −0.71] is made of −0.0061 from spin–orbit coupling in second variation and +0.0299 from the dipolar fields between the atoms (without a sample's shape). Half the change in each element's spin–orbit energy is In +0.0000, Cr −0.0056, Ti +0.0015, S −0.0020. That splits what two elements cause together equally between them, and would add up to the first part if second order were exact.", "Orbital moments are means over a site's atoms, projected on orthogonalised (Löwdin) atomic orbitals, in second variation, and positive where parallel to the atom's spin.", "The dipolar part is summed over the spin density of the run without spin–orbit coupling. It leaves out each atom's field on itself, taking an atom to be all the points that lie nearest to it. With touching spheres as the atoms, it would be +0.0292 meV per magnetic atom, in place of +0.0299.", "In its projected form, r²SCAN sees the spin density only along the direction that is being tested, so a tilt of the spins away from that direction has no exchange field.", "The finest k-mesh has 360 points, with a smearing of 0.05 eV. The directions are compared by their free energies at that smearing. The PAW data and the cutoff, of 528 eV, are the defaults of the DFT code.", "The remaining notes are on the crystal's structure and ground state.", "In its magnetic order, a distortion strains the crystal by up to 0.2% and shifts atoms by up to 0.01 Å, which is averaged out in the structure that is given.", "Without a U, the gap in r²SCAN of a compound with moments on an open d shell can be several times too narrow."]}, "run_times": {"this_property": ["r²SCAN single point (22 atoms, 45 k-points, spin-polarised): 39 s on 8 vCPUs (Intel Xeon).", "NumPy and SciPy, dipolar sum over the spin density: 14 s on 8 vCPUs (Intel Xeon).", "r²SCAN single point with force-theorem magnetic anisotropy, continued from the converged state (22 atoms, 45 k-points, 360-point k-mesh for the non-self-consistent bands, spin-polarised): 6.5 min on 8 vCPUs (Intel Xeon).", "Together these used 59 vCPU-minutes."]}}